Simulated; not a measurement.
{"formula": "B4TeO8", "space_group": "C2/c", "property": "spin–orbit splittings at the band edges", "method": {"name": "r²SCAN with spin–orbit coupling", "program": "dft", "known_error": "In our tests on 11 semiconductors with no atom heavier than tellurium, r²SCAN's split-off energies were typically 5% under the measured ones (in Carrier and Wei, arXiv:cond-mat/0403409), while its gaps are usually too narrow, and its spin splittings have had only one test against measurement (Sakano et al., arXiv:1205.3005)."}, "notes": ["The bands, and so the gap, were made self-consistent with spin–orbit coupling, with no atom moved.", "The crystal has an inversion, which with time reversal keeps every level twofold, so no band's spins are split.", "Coordinates of k are in the reciprocal axes of the conventional cell.", "The remaining notes are on the crystal's structure and ground state.", "The gap in r²SCAN is typically 20 to 30% too narrow, by our tests."], "structure": {"cell": {"a": 15.735, "b": 4.236, "c": 7.444, "beta": 114.77}, "sites": [["B", "8f", 0.1409, 0.1788, 0.492], ["B", "8f", 0.1958, 0.3037, 0.1996], ["Te", "4e", 0, 0.5466, 0.25], ["O", "8f", 0.0487, 0.2698, 0.4795], ["O", "8f", 0.1315, 0.3076, 0.2986], ["O", "8f", 0.1583, 0.1475, 0.0151], ["O", "8f", 0.2158, 0.3544, 0.6646]], "relaxed_in": "r²SCAN", "starting_structure": "a guess, made by putting other elements into another crystal's structure, and relaxing or resizing it with learned potentials"}, "values": {"r²SCAN_gap_without_the_coupling_eV": 4.54, "r²SCAN_gap_with_the_coupling_eV": 4.46, "valence_top_at": "near k = (0.78, 0, 0.07)", "conduction_bottom_at": "near k = (0.5, 0, −0.33)", "valence_spin_splitting_meV": 0, "valence_spin_splitting_coefficient_α_eV_Å": 0, "conduction_spin_splitting_meV": 0, "conduction_spin_splitting_coefficient_α_eV_Å": 0}, "ground_state": {"method": "r²SCAN", "program": "dft", "energy_above_hull_meV_per_atom": 11, "magnetic_order": "none"}, "notes_on_the_results": {"notes": ["Without the coupling, neither edge is a threefold level that lies clear of the other bands, so no split-off energy is given."]}, "run_times": {"this_property": ["r²SCAN+SOC single point with band energies (26 atoms, 48 k-points, with a search for the band edges over many further k-points): 40 s on 16 vCPUs (Intel Xeon)."]}}